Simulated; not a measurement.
{"step": "Al(Me-amd)Cl* → AlCl* + Me-amd*", "abbreviations": {"Me-amd": "N,N'-dimethylacetamidinate, C4H9N2"}, "face": "Al₃Sc(111)", "about": "Part of a network of reactions for the thermal atomic layer deposition of Al3Sc on itself. The slab was cut from the crystal at rev-vdW-DF2's lattice (a = 4.094 Å), and is 7.3 Å thick, with its lowest 50% of atoms held and Al and Sc outermost. In rev-vdW-DF2 it had the lowest surface energy of 9 endings of 5 low-index faces that aren't polar, each in its smallest cell, at chemical potentials midway between those of the film's equilibria with its two neighbouring solids. In rev-vdW-DF2's tests of this slab with Cl, CO and an adatom, a finer k-mesh than the energies' moved an energy of adsorption by up to 0.03 eV (2.3%), a wider cell (where the site was the same) by 0.04 eV (2.8%), and more held layers by 0.11 eV (7.6%), where the percentages are of those energies' mean size.", "method": "Plane-wave PAW DFT in our DFT code. rev-vdW-DF2 made the structures and vibrations, from starts that learned potentials proposed, and r²SCAN+rVV10, optB88-vdW and RPBE are single points on those structures. optB88-vdW is close kin to rev-vdW-DF2, so their agreement shows little, and RPBE has no dispersion, so it binds large fragments too weakly. A star marks what is adsorbed. Each fragment is alone in its cell on a clean face, where a film that grows is crowded and rough. Energies are electronic, with no zero-point energy unless they say so. The slab is Al48Sc16, with its lowest 32 atoms held, in a cell of 1.16 nm² by 25 Å, with a dipole correction. Its k-mesh is 2×2 shifted for structures and 3×3 shifted for energies, which are extrapolated from a Gaussian smearing of 0.2 eV. Each energy had a search for lower electronic states. rev-vdW-DF2's also tested for a magnet, and the other methods have spin only where it found one. Wavenumbers are with the slab held still, so by the reduced mass the stretch of a bond to one of its atoms is too low, by up to about half where that atom is much the lighter. Reactants and products are each at their lowest found, and apart, from runs that aren't among those timed here. Atoms count as bonded within 1.22 times the sum of their covalent radii plus 0.1 Å, and hollows of different stacking aren't told apart.", "search": "The learned potential PET-MAD began 32 scans, and refined the lowest, which it also tried at 24 other places. Another learned potential climbed from 32 copies of the lowest tops. DFT tried 3 of the lowest paths, and a lower one may exist. Moves between sites and conformers are taken to be faster than the step. One calculator jumped between all these structures, which is the likely cause of any warning on its trajectory's energy.", "known_errors": ["Against 15 barriers of small molecules on Ru, Rh, Ir and NiAl, derived from measurements (three are those of functionals that match molecular beams, one of them RPBE), the mean absolute error was 0.41 eV (46% of the mean size) in rev-vdW-DF2, 0.50 (55%) in r²SCAN+rVV10, 0.35 (39%) in optB88-vdW and 0.16 (18%) in RPBE. On average rev-vdW-DF2 put the 7 from the gas 0.56 eV (77%) too low, the 5 splittings on the surface 0.29 eV (31%) too low and the 3 recombinations 0.28 eV (22%) too high. In rev-vdW-DF2, 29 differences between them of over 0.2 eV (0.87 on average) were 58% off, and 86% had the right sign. So rev-vdW-DF2 missed our pass mark (0.2 eV and 25%, with differences under 50% off and 85% right in sign). RPBE met it. Trends between faces are barely tested. No measured case had a halogen, a precursor or a large ligand, or was on Mo or a silicide.", "In all 26 whole reactions that were checked against tabulated enthalpies (of metal halides, carbonyls and RuO₄), all four methods put the way from the gaseous precursor to the film too far uphill, by a mean 1.6 to 1.9 eV a molecule (47% to 57% of the mean size). Their spread doesn't show this error, and how it's shared among the steps is unknown.", "A random 162 steps were searched again on PET-MAD alone, about three times as hard and from another seed. In rev-vdW-DF2 its top was over 0.1 eV lower (about 14% of a typical barrier) in 24, and that much higher in 11. Only 10 of the lower ones were converged saddles that lead to the products, and those were at most 0.5 eV lower.", "As a test of the program alone, VASP made r²SCAN+rVV10 single points on the same structures for 1099 steps of smaller fragments without spin. Its barriers differed from our DFT code's by a mean 0.004 eV (0.6% of their mean size), and by at most 0.03."], "outcome": "The top is a saddle that was converged on DFT's forces, with a negative curvature along its mode. DFT relaxations from its two sides gave the structures before and after it. Those could stop at 0.05 eV/Å, so either may be a shelf and no true minimum.", "top_above_the_reactants_eV": {"rev-vdW-DF2": 0.37, "r²SCAN+rVV10": 0.4, "optB88-vdW": 0.37, "RPBE": 0.61, "range": "0.24 eV, 55% of their mean size (0.03 eV without RPBE)"}, "reaction_energy_eV": {"rev-vdW-DF2": 0.18, "r²SCAN+rVV10": 0.12, "optB88-vdW": 0.2, "RPBE": 0.69, "range": "0.57 eV, 192% of their mean size (0.08 eV without RPBE)", "signs": "agree"}, "rates": {"about": "By transition-state theory, at kT/h over the highest in free energy of the top and the two sides, with no tunnelling, diffusion or count of equivalent paths. Where two fragments meet, a constant is per site, and is to be multiplied by both coverages. The adsorbate's atoms vibrate harmonically on a rigid slab, with imaginary modes and those under 50 cm⁻¹ raised to that, which understates the entropy of what is loosely bound.", "°C": [200, 300, 400], "forward": {"rev-vdW-DF2_zero_point_change_to_the_top_eV": 0.01, "rev-vdW-DF2_prefactor_over_the_top_at_300_°C_per_s": "1.2e+11", "log10_rate_constant_per_s": {"rev-vdW-DF2": [7.1, 7.8, 8.3], "r²SCAN+rVV10": [6.8, 7.5, 8.0], "optB88-vdW": [7.1, 7.8, 8.2], "RPBE": [4.3, 5.5, 6.4], "range": [2.8, 2.3, 1.9], "range_without_RPBE": [0.3, 0.3, 0.3]}}, "backward": {"rev-vdW-DF2_zero_point_change_to_the_top_eV": 0.05, "rev-vdW-DF2_prefactor_over_the_top_at_300_°C_per_s": "9.1e+12", "log10_rate_constant_per_s": {"rev-vdW-DF2": [10.4, 10.9, 11.2], "r²SCAN+rVV10": [9.4, 10.1, 10.5], "optB88-vdW": [10.5, 11.0, 11.3], "RPBE": [13.0, 13.1, 13.1], "range": [3.6, 3.0, 2.6], "range_without_RPBE": [1.1, 0.9, 0.8]}}}, "in_rev-vdW-DF2": {"apart": {"Al(Me-amd)Cl*": "Al to 2 Al and 1 Sc; Cl to 1 Sc", "AlCl*": "Al to 3 Al", "Me-amd*": "N to 1 Al and 1 Sc (×2); C to 1 Al and 1 Sc"}, "along_the_path": {"before": {"eV_against_the_top_on_the_structures_mesh": -0.14, "parting_Al1–N6_Å": 2.02, "bonded": "Al to 2 Al and 1 Sc; N to 1 Sc; N to 1 Al"}, "top": {"eV_against_the_top_on_the_structures_mesh": 0.0, "parting_Al1–N6_Å": 2.57, "bonded": "Al to 3 Al and 1 Sc; N to 1 Sc; N to 1 Al"}, "after": {"eV_against_the_top_on_the_structures_mesh": -0.19, "parting_Al1–N6_Å": 3.64, "bonded": "Al to 3 Al; N to 1 Sc; N to 1 Al"}}, "at_the_top": {"bonds_to_the_slab_Å": {"Al1–Al(s)": [2.55, 2.6, 3.04], "Al1–Sc(s)": [3.06], "N6–Sc(s)": [2.25], "N12–Al(s)": [1.97]}, "own_bonds_Å": {"C2–N6": 1.47, "N6–C7": 1.35, "C7–C8": 1.51, "C7–N12": 1.34, "N12–C13": 1.47, "Al1–Cl17": 2.15}, "bader_charge_e": -1.13, "bader_charges_e": {"Al1": 0.57, "C2": 0.29, "N6": -1.26, "C7": 1.0, "C8": 0.01, "N12": -1.36, "C13": 0.32, "Cl17": -0.83}, "work_function_eV": {"clean": 4.43, "with_it": 3.91}, "d_band_centre_of_the_bonded_atoms_when_clean_eV": 1.95, "largest_move_of_a_slab_atom_Å": 0.32, "wavenumbers_cm-1": "128i 45 52 77 83 90 111 126 160 177 195 212 233 242 259 307 350 434 491 516 560 608 809 944 1004 1019 1073 1085 1095 1122 1131 1341 1359 1371 1401 1410 1428 1433 1435 1448 1463 1489 2885 2903 2937 2950 2963 2977 2985 3023 3072", "structure_Å": "Al1 0.00 0.00 1.81; C2 0.96 2.82 3.02; H3 1.84 2.52 2.43; H4 1.07 3.90 3.22; H5 1.00 2.27 3.97; N6 -0.26 2.52 2.25; C7 -1.43 2.72 2.87; C8 -1.46 3.08 4.34; H9 -1.27 2.18 4.95; H10 -0.67 3.80 4.57; H11 -2.42 3.51 4.64; N12 -2.58 2.59 2.19; C13 -3.84 2.56 2.94; H14 -4.61 2.09 2.30; H15 -3.77 1.94 3.85; H16 -4.19 3.58 3.21; Cl17 -0.18 -0.44 3.91; Sc(s) 0.18 2.48 0.04; Al(s) 0.16 -2.44 0.02; Al(s) -1.46 0.06 -0.27; Al(s) 1.76 0.05 -0.10; Al(s) -2.78 2.53 0.24"}}, "notes": ["In RPBE the top lies below the reactants or the products, so the barrier is only the rise to the higher of those."], "run_times": ["a search for a fragment's poses with the learned potential PET-MAD (81 atoms): 714 s on 16 vCPUs (AMD EPYC).", "a search for a step's saddles with the learned potential PET-MAD (81 atoms): 1,593 s on 16 vCPUs (AMD EPYC).", "rev-vdW-DF2 search for a saddle and its ends in our DFT code, with the learned potential PET-MAD choosing the steps, 2 runs (81 atoms): 235 to 308 s each on 16 vCPUs (AMD EPYC).", "rev-vdW-DF2 relaxation of a slab in our DFT code (64 atoms): 17 s on 16 vCPUs (AMD EPYC).", "rev-vdW-DF2 single point on a slab in our DFT code, with a search for lower electronic states, 3 runs (64 to 81 atoms): 14 to 224 s each on 16 vCPUs (AMD EPYC).", "r²SCAN+rVV10 single point on a slab in our DFT code, with a search for lower electronic states, 2 runs (64 to 81 atoms): 59 to 77 s each on 16 vCPUs (AMD EPYC).", "optB88-vdW single point on a slab in our DFT code, with a search for lower electronic states, 2 runs (64 to 81 atoms): 23 to 82 s each on 16 vCPUs (AMD EPYC).", "RPBE single point on a slab in our DFT code, with a search for lower electronic states, 2 runs (64 to 81 atoms): 12 to 24 s each on 16 vCPUs (AMD EPYC).", "searches for saddles and their ends with a learned potential, and not DFT (81 atoms): 17 s on one shared H100.", "rev-vdW-DF2 force constants of an adsorbate by finite differences in our DFT code, 3 runs (81 atoms): 354 to 670 s each on 16 vCPUs (AMD EPYC)."]}